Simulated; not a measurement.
{"formula": "AgAu2", "space_group": "Pnma", "property": "plasma frequency and Fermi velocity", "method": {"name": "r²SCAN", "program": "The DFT code and BoltzTraP2 26.3.1", "known_error": "In our tests on 28 metals, its plasma frequencies missed the measured ones by 13% in the median and were mostly too high, most of all in the magnets Fe and FeSn, at 1.7 and 2.6 times the measured."}, "notes": ["BoltzTraP2 interpolated the bands from 2944 irreducible k-points. The sums over the Fermi surface are at 300 K, without spin–orbit coupling. The plasma frequency is Drude's, unscreened. All electrons are taken to have one mean free path λ, which isn't calculated. Correlations that make electrons heavier are left out."], "structure": {"cell": {"a": 5.792, "b": 4.123, "c": 8.762}, "sites": [["Ag", "4c", 0.1249, 0.25, 0.0824], ["Au", "4c", 0.1248, 0.25, 0.4163], ["Au", "4c", 0.1267, 0.25, 0.7513]], "relaxed_in": "r²SCAN", "starting_structure": "a calculated one from the Alexandria database"}, "values": {"plasma_frequency_eV": 7.43, "rms_fermi_velocity_1e5_m_per_s": 11.9, "resistivity_times_mean_free_path_1e-16_ohm_m2": 11.2, "lowest_plasma_frequency_eV": 6.88, "highest_plasma_frequency_eV": 7.7, "resistivity_times_mean_free_path_along_best_axis_1e-16_ohm_m2": 10.6, "resistivity_times_mean_free_path_along_worst_axis_1e-16_ohm_m2": 12.8}, "ground_state": {"method": "r²SCAN", "program": "dft", "energy_above_hull_meV_per_atom": 1, "magnetic_order": "none"}, "notes_on_the_results": {"notes": ["The plasma frequency is 7.70 eV along b, 7.69 along c and 6.88 along a, with a root mean square of 7.43.", "The resistivity times λ is 10.6 × 10⁻¹⁶ Ω m² along b, 10.7 along c and 12.8 along a, with a harmonic mean of 11.2."]}, "run_times": {"this_property": ["r²SCAN single point with band energies, 14 runs (12 atoms, 210 k-points): from 17 s (bands at 72 k-points) to 84 s (bands at 589 k-points) on 16 vCPUs, summing to 12 min.", "BoltzTraP2, band interpolation and Boltzmann transport, 5 runs (12 atoms): from 20 s (7 bands, 444 irreducible k-points) to 1.9 min (7 bands, 2,944 irreducible k-points) on 4 vCPUs (AMD EPYC), summing to 3.4 min.", "Together these used 3.4 vCPU-hours."]}}